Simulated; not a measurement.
{"series": "Guests put into the same voids of amorphous Ta₅₀N₃₂O₁₈, in which only the guest changes", "guest": "Y", "host": "amorphous Ta₅₀N₃₂O₁₈", "what": "One extra Y atom, put in turn into each cell's roomiest void and the roomiest that lies 4.5 Å or more from that, and the lowest way that was found out of the place in which it comes to rest. That can be the site of a host atom, which it has pushed away. These are single hops, often uphill or with neighbours moving too, and not a path across the film.", "method": "Plane-wave PAW DFT in our DFT code, in neutral cells at the host's own lattice, with a Gaussian smearing of 0.1 eV and no vibrational terms. r²SCAN relaxed the atoms to about 0.025 eV/Å, and ran climbing-image elastic bands to 0.06, at the one k-point (¼, ¼, ¼) and without the program's default test that a top has only one unstable direction. Its energies are single points with a search for lower electronic states, on a shifted 2×2×2 mesh, with a smooth cutoff centred on 540 eV, and are extrapolated to no smearing. PBEsol and RPBE have the same structures, scaled to the host's volume in that functional, with no relaxation or search of their own, so a very low barrier can come out negative. They start from r²SCAN's state, or for a foreign guest from V to Ni afresh, with a moment on it.", "search": "The learned potential PET-MAD-S 1.6 let the guest fall, up to six times, to any lower state that it found within 2 Å or behind a barrier under 0.3 eV. It then pulled it in up to 16 directions until it rested in a well 2 Å or more away, and relaxed up to six of those paths. r²SCAN ran up to four of the lowest. From r²SCAN's start, another learned potential then made bands to up to 32 points around the guest, and r²SCAN ran up to three of the lowest. Where r²SCAN met a lower start, both searches proposed again from there, for up to six rounds in all. r²SCAN's lowest band from the last start that moves the guest 1.8 Å or more is given, with any that ends in a well preferred. In 1 of the voids a like guest's result pointed to a much lower path or site, so its path, or its whole structure with this guest in its place, was tried too, with more rounds from any lower start. ", "definitions": "The solution energy is the cell's with the guest, less the host's and that of an atom of the guest's element. Where the host relaxed to a lower state once the guest was taken out, that state is the reference (host_settled_by_eV). The barrier is the path's top over its start, and the top over the element is the sum of those two. Any settling of the glass along the path counts in its top and end. An element's reference is its crystal, relaxed in each functional: hexagonal close-packed Y (μB an atom: 0.7 in r²SCAN, though the real metal is no magnet). A rate is (kT/h) exp(−barrier/kT), with that prefactor assumed, for a guest that is already at the start. It ignores the hop back, and so is no rate of diffusion. Neighbours lie within 0.45 Å of the sum of the two covalent radii. Charges and volumes are Bader's, and are null where the program warned of unstable basins at or beside the guest, and for Be, whose charges proved erratic. Moments are Hirshfeld's, and in a host that is otherwise no magnet a small one on the cell alone may be an artefact. atoms_near lists those within 3.6 Å of the guest, by their x, y and z from it in Å. band is at the one k-point, and gives each image's distance of the guest from its start in Å, and its energy in eV. Of the other bands, an unfinished one was usually stopped as too high, so its top is no saddle, and one to no well ends under 0.05 eV below its top. band's_warnings are the program's own codes. estimated_change_at_a_relaxed_volume_eV comes from the pressures and the bulk modulus, and isn't included in any value.", "lab_check": "This missed its check. It rests on three loose measurements of Cu's activation energy, with a mark of 25% on average. The last probably includes the energy of solution, and our mean top over the element is 58% under it. We found no value that we could use for amorphous Ta–N, Ta–Si–N, Ti–Si–N, W–N or a carbide. In 32 scored cases in metallic glasses the same barrier was on average 53% off, and too low in all. So these single hops' barriers and rates shouldn't be taken for those of long-range diffusion. No solution energy was checked.", "known_errors": "Sites differ, so in nitrides and carbides a case's mean solution energy has a standard error of about 0.24 eV (34% of its typical size), and its mean barrier one of 0.23 eV (18%). In other hosts those are 0.16 eV (26%) and 0.18 eV (16%). A missed path leaves a barrier too high, and a missed site leaves a solution energy too high and usually its barrier too low. A settling of the glass that no run exposed counts as binding, and leaves a solution energy too low. The later rounds of the search lowered the first round's top by over 0.1 eV in 161 of 791 voids. In 5% of hops the motion across the top is chiefly the host's, so the barrier of the guest's own step may differ. In 15 cases, a search twice as hard from another seed moved 90 solution energies by a mean of 0.24 eV (31% of their mean size): 22 down and 14 up by over 0.1 eV, and at worst by 2.0. It moved 88 barriers by a mean of 0.29 eV (22% of their mean size): 22 down and 24 up by over 0.1 eV, and at worst by 2.5. It moved those 15 cases' mean barriers by a mean of 0.16 eV (12% of their mean size). Going from the one k-point to the mesh moved 1309 barriers of voids and vacancies by a mean of 0.05 eV (5% of their mean size), and a 3×3×3 mesh then moved 16 voids' barriers by a mean of 0.02 eV (1% of their mean size). VASP's r²SCAN, on the same structures, differed from 23 barriers by a mean of 0.005 eV (0.5% of their mean size). The test of a top's order left 13 voids' barriers unchanged, 12 of them in metallic glasses. Three more, in trial cells of nitrides, gave no comparison, as the repeat found a lower start. No larger cell was tried.", "the_host": {"cells": "3 periodic cells with no surface, chosen from four or five for a low energy and no strong Bragg peak, though so small a cell can be partly ordered or demixed. Learned potentials quenched them from the melt (NEP89, under 1 GPa, at about 100 and 600 K/ps; PET-MAD-S 1.6 at about 300 K/ps), with springs to keep hot anions from pairing. The learned PET-MAD-S 1.6 annealed each briefly and kept whichever of 410 or more local disturbances, swaps of unlike atoms among them, lowered it, and r²SCAN relaxed it to about zero stress. Such a glass can still settle further, and a deposited film can be more porous, less pure or crystalline.", "atoms_in_a_cell": {"N": 36, "O": 20, "Ta": 56}, "in_r²SCAN_without_spin": {"density_g_cm3": 13.16, "one_cell's_rough_bulk_modulus_GPa": 230, "states_at_the_Fermi_level_per_eV_and_atom": 0.28, "mean_Bader_charges_e": {"N": -1.71, "O": -1.29, "Ta": 1.56}}}, "over_the_voids": {"solution_energy_eV": {"count": 6, "mean": {"r²SCAN": -2.45, "PBEsol": -2.52, "RPBE": -1.71}, "r²SCAN's_range": [-3.7, -0.31], "r²SCAN's_standard_error": 0.54, "methods'_agreement_beyond_0.05_eV": {"on_each_member's_sign": {"agree": 6, "disagree": 0}, "on_each_pair's_order": {"agree": 14, "disagree": 0, "too_close_to_tell": 1}}}, "barrier_eV": {"count": 6, "mean": {"r²SCAN": 1.82, "PBEsol": 1.66, "RPBE": 1.54}, "r²SCAN's_range": [0.83, 2.98], "r²SCAN's_standard_error": 0.4, "methods'_agreement_beyond_0.05_eV": {"on_each_member's_sign": {"agree": 6, "disagree": 0}, "on_each_pair's_order": {"agree": 13, "disagree": 1, "too_close_to_tell": 1}}}, "top_over_the_element_eV": {"count": 6, "mean": {"r²SCAN": -0.63, "PBEsol": -0.85, "RPBE": -0.17}, "r²SCAN's_range": [-2.48, 1.62], "r²SCAN's_standard_error": 0.66, "methods'_agreement_beyond_0.05_eV": {"on_each_member's_sign": {"agree": 5, "disagree": 0, "too_close_to_tell": 1}, "on_each_pair's_order": {"agree": 14, "disagree": 1}}}}, "voids": [{"cell": 1, "doubts": ["Some of these results are doubtful; see the notes after them."], "solution_energy_eV": {"r²SCAN": -0.31, "PBEsol": -0.35, "RPBE": -0.14}, "barrier_eV": {"r²SCAN": 1.08, "PBEsol": 1.12, "RPBE": 1.05}, "top_over_the_element_eV": {"r²SCAN": 0.76, "PBEsol": 0.78, "RPBE": 0.91}, "end_over_start_eV": {"r²SCAN": -2.04, "PBEsol": -2.14, "RPBE": -1.57}, "log10_of_the_hop's_rate_per_s": {"100 °C": {"r²SCAN": -1.6, "PBEsol": -2.3, "RPBE": -1.3, "spread": 1.0}, "400 °C": {"r²SCAN": 5.1, "PBEsol": 4.7, "RPBE": 5.3, "spread": 0.6}}, "in_r²SCAN": {"start's_distance_from_the_void_Å": 0.3, "at_the_start": {"neighbours": {"N": {"count": 2, "shortest_Å": 2.33, "mean_Å": 2.48}, "O": {"count": 5, "shortest_Å": 2.15, "mean_Å": 2.33}, "Ta": {"count": 10, "shortest_Å": 2.98, "mean_Å": 3.18}}, "charge_e": 1.83, "volume_Å³": 11.8, "moment_μB": 0.0, "atoms_near": "O -1.25 -0.54 1.66; O 0.17 2.18 0.30; O 2.20 0.07 0.12; N -0.82 0.29 -2.16; O 0.85 -1.93 1.08; N -2.12 -1.36 -0.75; O 1.23 0.60 2.32; Ta -1.47 -2.47 0.80; Ta -0.57 2.39 -1.72; Ta -0.74 -1.93 -2.20; Ta 2.39 -1.82 -0.64; O 1.51 1.88 -1.92; Ta -0.19 2.04 2.31; Ta -2.91 0.34 -1.45; Ta 0.24 -1.24 3.02; Ta 2.78 1.74 -0.36; Ta 0.97 0.21 -3.17; Ta -3.05 0.56 1.48; N -0.43 -3.53 -0.52"}, "host_atoms_displaced_over_1_Å_at_the_start": {"O": 1}, "rise_in_the_cell's_pressure_on_insertion_GPa": 4.24, "estimated_change_at_a_relaxed_volume_eV": {"solution_energy": -0.34, "barrier": 0.03}, "at_the_top": {"neighbours": {"N": {"count": 2, "shortest_Å": 2.41, "mean_Å": 2.71}, "O": {"count": 6, "shortest_Å": 2.16, "mean_Å": 2.34}, "Ta": {"count": 10, "shortest_Å": 2.93, "mean_Å": 3.27}}, "charge_e": 1.91, "volume_Å³": 11.8, "moment_μB": 0.0}, "moving_most_across_the_top": "Ta, 3.3 Å from the guest", "at_the_end": {"neighbours": {"O": {"count": 7, "shortest_Å": 2.13, "mean_Å": 2.26}, "Ta": {"count": 11, "shortest_Å": 3.18, "mean_Å": 3.51}}, "charge_e": 2.17, "volume_Å³": 11.7, "moment_μB": 0.0}, "jump_Å": 2.56, "neighbours_left_behind": 9, "other_atoms_that_moved_over_1_Å": ["Ta 2.5", "O 1.2"], "band": [[0.0, 0.0], [0.2, 0.07], [0.3, 0.48], [0.3, 0.42], [0.3, 1.05], [0.4, 0.45], [0.8, 0.62], [1.0, -0.02], [1.7, -0.28], [2.6, -2.03], [2.6, -2.12]], "other_bands'_tops_eV": ["1.37", "1.37 (unfinished)", "4.04 (unfinished)"], "moved_with_spin": false, "rise_in_the_cell's_pressure_from_start_to_top_GPa": -0.17}, "notes_on_the_results": {"doubts": ["The motion across the top is chiefly that of other atoms, so the barrier of the hopping atom's own step may differ."]}}, {"cell": 1, "solution_energy_eV": {"r²SCAN": -1.37, "PBEsol": -2.0, "RPBE": -0.74}, "barrier_eV": {"r²SCAN": 2.98, "PBEsol": 3.02, "RPBE": 2.24}, "top_over_the_element_eV": {"r²SCAN": 1.62, "PBEsol": 1.03, "RPBE": 1.5}, "end_over_start_eV": {"r²SCAN": 2.25, "PBEsol": 2.27, "RPBE": 1.6}, "log10_of_the_hop's_rate_per_s": {"100 °C": {"r²SCAN": -27.4, "PBEsol": -28.0, "RPBE": -17.4, "spread": 10.6}, "400 °C": {"r²SCAN": -9.2, "PBEsol": -9.5, "RPBE": -3.6, "spread": 5.9}}, "in_r²SCAN": {"start's_distance_from_the_void_Å": 1.8, "at_the_start": {"neighbours": {"N": {"count": 1, "shortest_Å": 2.63, "mean_Å": 2.63}, "O": {"count": 6, "shortest_Å": 2.13, "mean_Å": 2.37}, "Ta": {"count": 11, "shortest_Å": 2.89, "mean_Å": 3.63}}, "charge_e": 2.1, "volume_Å³": 13.0, "moment_μB": 0.0, "atoms_near": "O -0.60 1.94 0.65; O -1.02 0.57 -1.85; O 2.03 -0.74 0.49; O 1.31 1.47 -1.27; O -0.23 -2.44 -0.36; N -0.97 -1.59 1.86; O 1.87 1.73 1.31; Ta 0.97 -2.19 1.62; Ta -0.74 2.64 -1.38; Ta -2.84 -0.99 1.40; O 0.29 0.56 3.28; O -2.41 0.81 2.25; Ta 2.92 -1.57 -1.12; O -2.37 -1.71 -2.00"}, "host_atoms_displaced_over_1_Å_at_the_start": {"N": 2, "Ta": 1}, "rise_in_the_cell's_pressure_on_insertion_GPa": 0.58, "estimated_change_at_a_relaxed_volume_eV": {"solution_energy": -0.01, "barrier": -0.29}, "at_the_top": {"neighbours": {"N": {"count": 1, "shortest_Å": 2.27, "mean_Å": 2.27}, "O": {"count": 5, "shortest_Å": 2.12, "mean_Å": 2.3}, "Ta": {"count": 7, "shortest_Å": 2.8, "mean_Å": 3.31}}, "charge_e": 2.0, "volume_Å³": 12.5, "moment_μB": 0.0, "atoms_near": "O 1.85 1.01 -0.17; O -0.68 -1.83 -0.91; O -0.84 1.61 1.21; N 1.62 -1.36 0.83; O -1.92 -0.86 1.07; O -1.82 0.81 -1.81; Ta -1.14 2.45 -0.75; Ta -0.57 -2.67 0.96; Ta 2.88 -0.74 -0.74; O 0.11 2.24 -2.32; O -0.22 -0.54 -3.20; Ta -2.72 -1.72 -0.66; O 0.06 -1.75 2.82; N 1.93 -2.40 -1.48; Ta -2.91 1.49 1.16; N 2.37 0.16 -2.54; O 0.22 3.54 0.12"}, "moving_most_across_the_top": "the guest", "at_the_end": {"neighbours": {"N": {"count": 2, "shortest_Å": 2.5, "mean_Å": 2.78}, "O": {"count": 6, "shortest_Å": 2.1, "mean_Å": 2.27}, "Ta": {"count": 9, "shortest_Å": 2.85, "mean_Å": 3.39}}, "charge_e": 2.1, "volume_Å³": 11.6, "moment_μB": 0.0}, "jump_Å": 4.39, "neighbours_left_behind": 14, "other_atoms_that_moved_over_1_Å": ["Ta 1.7"], "band": [[0.0, 0.0], [0.9, 0.56], [1.3, 0.8], [1.4, 1.0], [1.9, 1.5], [2.3, 1.81], [2.7, 2.56], [3.5, 3.07], [4.0, 2.74], [4.3, 2.46], [4.4, 2.31]], "other_bands'_tops_eV": ["2.24 (to no well)"], "moved_with_spin": false, "rise_in_the_cell's_pressure_from_start_to_top_GPa": 3.4}}, {"cell": 2, "solution_energy_eV": {"r²SCAN": -3.7, "PBEsol": -3.63, "RPBE": -2.67}, "barrier_eV": {"r²SCAN": 2.94, "PBEsol": 2.58, "RPBE": 2.64}, "top_over_the_element_eV": {"r²SCAN": -0.76, "PBEsol": -1.05, "RPBE": -0.03}, "end_over_start_eV": {"r²SCAN": 2.09, "PBEsol": 1.64, "RPBE": 1.73}, "log10_of_the_hop's_rate_per_s": {"100 °C": {"r²SCAN": -26.8, "PBEsol": -22.0, "RPBE": -22.7, "spread": 4.8}, "400 °C": {"r²SCAN": -8.9, "PBEsol": -6.2, "RPBE": -6.6, "spread": 2.7}}, "host_settled_by_eV": {"r²SCAN": 0.01}, "in_r²SCAN": {"start's_distance_from_the_void_Å": 0.4, "at_the_start": {"neighbours": {"N": {"count": 2, "shortest_Å": 2.51, "mean_Å": 2.59}, "O": {"count": 7, "shortest_Å": 2.24, "mean_Å": 2.5}, "Ta": {"count": 11, "shortest_Å": 3.22, "mean_Å": 3.56}}, "charge_e": 2.2, "volume_Å³": 12.5, "moment_μB": 0.0, "atoms_near": "O -1.04 -1.81 0.79; O -0.37 1.24 -1.88; O 1.98 0.96 0.70; O -2.33 0.44 -0.04; N 1.19 -1.53 -1.59; N 1.54 -1.59 1.49; O 0.18 0.15 2.69; O -1.73 -1.05 -1.88; O -1.04 2.35 1.22; Ta 1.05 0.13 -3.04; Ta 1.38 -2.94 -0.03; Ta 2.31 0.02 2.37; Ta -3.02 -1.08 1.11; Ta -2.54 0.79 -2.14; O -2.46 0.52 2.34; Ta -0.22 -2.09 2.79; Ta 3.08 1.48 -0.92"}, "host_atoms_displaced_over_1_Å_at_the_start": {"N": 2}, "rise_in_the_cell's_pressure_on_insertion_GPa": 0.15, "estimated_change_at_a_relaxed_volume_eV": {"solution_energy": 0.0, "barrier": 0.0}, "at_the_top": {"neighbours": {"N": {"count": 1, "shortest_Å": 2.25, "mean_Å": 2.25}, "O": {"count": 7, "shortest_Å": 2.24, "mean_Å": 2.56}, "Ta": {"count": 9, "shortest_Å": 2.93, "mean_Å": 3.47}}, "charge_e": 2.09, "volume_Å³": 13.0, "moment_μB": 0.0, "atoms_near": "O 0.77 -1.63 -1.33; N -0.31 2.23 0.10; O -1.21 -1.95 0.68; O -2.38 0.28 -0.76; O -0.95 -0.15 2.38; O 0.24 0.80 -2.51; O 1.59 0.75 2.15; O 2.65 -0.85 0.24; Ta 1.10 -2.69 0.41; Ta -2.70 -0.43 1.27; O 1.00 -1.85 2.25; Ta 0.88 2.60 -1.46; N 2.55 1.72 -1.06; Ta 1.55 -0.65 -2.96; Ta -2.39 2.35 -0.62; Ta 0.95 2.66 2.14; N -2.69 1.68 1.59"}, "moving_most_across_the_top": "the guest", "at_the_end": {"neighbours": {"N": {"count": 2, "shortest_Å": 2.2, "mean_Å": 2.25}, "O": {"count": 4, "shortest_Å": 2.27, "mean_Å": 2.4}, "Ta": {"count": 9, "shortest_Å": 3.2, "mean_Å": 3.42}}, "charge_e": 2.08, "volume_Å³": 13.1, "moment_μB": 0.0}, "jump_Å": 4.02, "neighbours_left_behind": 16, "other_atoms_that_moved_over_1_Å": ["N 2.2", "N 1.9", "Ta 1.1"], "band": [[0.0, 0.0], [0.1, 0.35], [0.1, 0.41], [0.1, 0.72], [0.4, 0.59], [0.8, 0.59], [1.1, 0.7], [2.3, 2.56], [3.3, 2.95], [3.8, 2.78], [4.0, 2.1]], "other_bands'_tops_eV": ["3.95", "3.27 (unfinished)"], "proposed_paths_that_gave_no_band": 2, "moved_with_spin": false, "rise_in_the_cell's_pressure_from_start_to_top_GPa": 0.0}}, {"cell": 2, "solution_energy_eV": {"PBEsol": -2.91, "RPBE": -2.09}, "barrier_eV": {"PBEsol": 1.85, "RPBE": 1.96}, "top_over_the_element_eV": {"PBEsol": -1.06, "RPBE": -0.13}, "end_over_start_eV": {"PBEsol": 1.48, "RPBE": 1.67}, "log10_of_the_hop's_rate_per_s": {"100 °C": {"r²SCAN": -14.9, "PBEsol": -12.1, "RPBE": -13.6, "spread": 2.8}, "400 °C": {"r²SCAN": -2.2, "PBEsol": -0.7, "RPBE": -1.5, "spread": 1.5}}, "in_r²SCAN": {"start's_distance_from_the_void_Å": 5.1, "at_the_start": {"neighbours": {"O": {"count": 7, "shortest_Å": 2.2, "mean_Å": 2.37}, "Ta": {"count": 11, "shortest_Å": 3.34, "mean_Å": 3.59}}, "charge_e": 2.24, "volume_Å³": 12.6, "moment_μB": 0.0, "atoms_near": "O -0.63 0.24 -2.10; O 1.85 -1.22 0.47; O -1.16 1.67 1.01; O -0.73 -2.11 0.51; O 1.73 1.66 -0.32; O -2.44 -0.25 -0.30; O 0.05 -0.55 2.64; N 1.07 -2.18 -1.90; O -2.56 -0.20 2.08; Ta 0.76 -0.69 -3.17; Ta 1.09 -3.22 -0.12; Ta 2.60 1.11 -1.96; Ta -1.27 1.05 3.11; Ta -2.90 -1.88 0.79; Ta -2.62 -0.03 -2.39; O -2.08 -1.96 -2.12; Ta -3.21 1.49 0.59"}, "host_atoms_displaced_over_1_Å_at_the_start": {"N": 1, "O": 1}, "rise_in_the_cell's_pressure_on_insertion_GPa": 0.51, "estimated_change_at_a_relaxed_volume_eV": {"solution_energy": -0.01, "barrier": -0.02}, "at_the_top": {"neighbours": {"N": {"count": 1, "shortest_Å": 2.43, "mean_Å": 2.43}, "O": {"count": 3, "shortest_Å": 2.14, "mean_Å": 2.18}, "Ta": {"count": 8, "shortest_Å": 3.07, "mean_Å": 3.52}}, "charge_e": 2.03, "volume_Å³": 15.2, "moment_μB": 0.0, "atoms_near": "O -0.57 -2.04 0.32; O -0.85 1.04 -1.70; O 1.40 -0.54 1.64; N 1.33 2.03 0.13; Ta -0.89 2.86 -0.66; O 2.11 -2.03 -0.98; N -1.57 2.41 1.17; Ta 0.30 -0.07 -3.11; Ta 2.91 1.04 1.13; Ta -0.12 -2.48 2.23; N 1.98 0.96 -2.56; Ta 0.77 -2.57 -2.34"}, "moving_most_across_the_top": "the guest", "at_the_end": {"neighbours": {"N": {"count": 2, "shortest_Å": 2.39, "mean_Å": 2.52}, "O": {"count": 4, "shortest_Å": 2.22, "mean_Å": 2.27}, "Ta": {"count": 7, "shortest_Å": 2.86, "mean_Å": 3.25}}, "charge_e": 2.01, "volume_Å³": 13.2, "moment_μB": 0.0}, "jump_Å": 3.2, "neighbours_left_behind": 13, "other_atoms_that_moved_over_1_Å": [], "band": [[0.0, 0.0], [0.0, 0.02], [0.1, 0.15], [0.1, 0.06], [0.6, 0.53], [1.4, 1.46], [2.1, 1.7], [2.5, 1.9], [2.7, 2.07], [3.2, 1.72]], "other_bands'_tops_eV": ["2.30 (unfinished)"], "moved_with_spin": false, "rise_in_the_cell's_pressure_from_start_to_top_GPa": 0.68}}, {"cell": 3, "solution_energy_eV": {"r²SCAN": -3.27, "PBEsol": -3.1, "RPBE": -2.27}, "barrier_eV": {"r²SCAN": 1.04, "PBEsol": 0.83, "RPBE": 0.75}, "top_over_the_element_eV": {"r²SCAN": -2.23, "PBEsol": -2.27, "RPBE": -1.52}, "end_over_start_eV": {"r²SCAN": 0.92, "PBEsol": 0.59, "RPBE": 0.57}, "log10_of_the_hop's_rate_per_s": {"100 °C": {"r²SCAN": -1.1, "PBEsol": 1.7, "RPBE": 2.8, "spread": 3.9}, "400 °C": {"r²SCAN": 5.4, "PBEsol": 6.9, "RPBE": 7.5, "spread": 2.1}}, "in_r²SCAN": {"start's_distance_from_the_void_Å": 0.7, "at_the_start": {"neighbours": {"N": {"count": 3, "shortest_Å": 2.38, "mean_Å": 2.5}, "O": {"count": 4, "shortest_Å": 2.25, "mean_Å": 2.52}, "Ta": {"count": 8, "shortest_Å": 3.25, "mean_Å": 3.56}}, "charge_e": 2.21, "volume_Å³": 14.1, "moment_μB": 0.0, "cell's_moment_μB": 0.3}, "host_atoms_displaced_over_1_Å_at_the_start": {}, "rise_in_the_cell's_pressure_on_insertion_GPa": -0.77, "estimated_change_at_a_relaxed_volume_eV": {"solution_energy": -0.01, "barrier": 0.0}, "at_the_top": {"neighbours": {"N": {"count": 2, "shortest_Å": 2.35, "mean_Å": 2.61}, "O": {"count": 5, "shortest_Å": 2.14, "mean_Å": 2.42}, "Ta": {"count": 9, "shortest_Å": 3.14, "mean_Å": 3.5}}, "charge_e": 2.18, "volume_Å³": 14.0, "moment_μB": 0.0}, "moving_most_across_the_top": "the guest", "at_the_end": {"neighbours": {"N": {"count": 3, "shortest_Å": 2.35, "mean_Å": 2.59}, "O": {"count": 4, "shortest_Å": 2.16, "mean_Å": 2.3}, "Ta": {"count": 8, "shortest_Å": 2.99, "mean_Å": 3.41}}, "charge_e": 2.1, "volume_Å³": 13.4, "moment_μB": 0.0}, "jump_Å": 2.63, "neighbours_left_behind": 10, "other_atoms_that_moved_over_1_Å": [], "band": [[0.0, 0.0], [0.6, 0.2], [1.1, 0.34], [1.3, 0.37], [1.6, 0.6], [2.2, 1.07], [2.6, 0.91]], "other_bands'_tops_eV": ["1.10", "2.30"], "moved_with_spin": false, "rise_in_the_cell's_pressure_from_start_to_top_GPa": 1.53}}, {"cell": 3, "solution_energy_eV": {"r²SCAN": -3.31, "PBEsol": -3.11, "RPBE": -2.32}, "barrier_eV": {"r²SCAN": 0.83, "PBEsol": 0.58, "RPBE": 0.57}, "top_over_the_element_eV": {"r²SCAN": -2.48, "PBEsol": -2.53, "RPBE": -1.75}, "end_over_start_eV": {"r²SCAN": 0.77, "PBEsol": 0.44, "RPBE": 0.47}, "log10_of_the_hop's_rate_per_s": {"100 °C": {"r²SCAN": 1.7, "PBEsol": 5.0, "RPBE": 5.2, "spread": 3.5}, "400 °C": {"r²SCAN": 7.0, "PBEsol": 8.8, "RPBE": 8.9, "spread": 1.9}}, "in_r²SCAN": {"start's_distance_from_the_void_Å": 6.1, "at_the_start": {"neighbours": {"N": {"count": 3, "shortest_Å": 2.36, "mean_Å": 2.49}, "O": {"count": 4, "shortest_Å": 2.24, "mean_Å": 2.53}, "Ta": {"count": 8, "shortest_Å": 3.23, "mean_Å": 3.56}}, "charge_e": 2.2, "volume_Å³": 14.2, "moment_μB": 0.0, "cell's_moment_μB": 0.3}, "host_atoms_displaced_over_1_Å_at_the_start": {}, "rise_in_the_cell's_pressure_on_insertion_GPa": -0.61, "estimated_change_at_a_relaxed_volume_eV": {"solution_energy": -0.01, "barrier": 0.0}, "at_the_top": {"neighbours": {"N": {"count": 2, "shortest_Å": 2.34, "mean_Å": 2.6}, "O": {"count": 5, "shortest_Å": 2.15, "mean_Å": 2.41}, "Ta": {"count": 9, "shortest_Å": 3.12, "mean_Å": 3.48}}, "charge_e": 2.17, "volume_Å³": 14.0, "moment_μB": 0.0}, "moving_most_across_the_top": "the guest", "at_the_end": {"neighbours": {"N": {"count": 3, "shortest_Å": 2.34, "mean_Å": 2.6}, "O": {"count": 4, "shortest_Å": 2.16, "mean_Å": 2.3}, "Ta": {"count": 8, "shortest_Å": 2.99, "mean_Å": 3.4}}, "charge_e": 2.1, "volume_Å³": 13.5, "moment_μB": 0.0}, "jump_Å": 2.62, "neighbours_left_behind": 10, "other_atoms_that_moved_over_1_Å": [], "band": [[0.0, 0.0], [0.2, 0.1], [0.4, 0.15], [0.9, 0.38], [1.4, 0.32], [1.7, 0.6], [2.2, 0.9], [2.6, 0.81]], "other_bands'_tops_eV": ["0.90", "4.19 (unfinished)", "3.39 (unfinished)"], "moved_with_spin": false, "rise_in_the_cell's_pressure_from_start_to_top_GPa": 1.4}}], "run_times": ["a search for paths on the learned potential PET-MAD-S 1.6 (113 atoms): 4,043 s on 16 vCPUs (AMD EPYC).", "r²SCAN relaxations and elastic bands in our DFT code, for a guest in a void, 18 runs (113 atoms): 22 to 141 s each on one H100.", "searches for saddles and their ends with a learned potential, and not DFT, 7 runs (113 atoms): 24 to 88 s each on one shared H100.", "a search for paths on the learned potential PET-MAD-S 1.6, 4 runs (113 atoms): 1,515 to 2,658 s each on 4 vCPUs (AMD EPYC, Intel Xeon).", "searches for lower electronic states, and single points in r²SCAN, PBEsol and RPBE, in our DFT code, 8 runs (112 to 113 atoms): 48 to 209 s each on one H100.", "r²SCAN relaxation of an element's crystal in our DFT code (2 atoms): 146 s on 8 vCPUs (Intel Xeon).", "PBEsol relaxation of an element's crystal in our DFT code (2 atoms): 17 s on 8 vCPUs (AMD EPYC 9755).", "RPBE relaxation of an element's crystal in our DFT code (2 atoms): 58 s on 8 vCPUs (Intel Xeon).", "searches for lower electronic states, and single points in r²SCAN, PBEsol and RPBE, in our DFT code, 2 runs (112 atoms): 53 to 59 s each on one H200."]}